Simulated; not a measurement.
{"material": "amorphous Hf₇₉Ti₁₂Zr₉ oxide", "family": "amorphous high-κ oxides", "design": {"base": "Hf", "second": "Zr", "second_percent": 9, "third": "Ti", "third_percent": 12, "fourth": null, "fourth_percent": 0, "nitrogen": 0}, "nominal_atomic_percent": {"Hf": 26.33, "O": 66.67, "Ti": 4.0, "Zr": 3.0}, "method": "One cell of this glass, which learned potentials quenched from the melt and DFT then relaxed. One cell's values scatter about the glass's. Springs kept the hot anions from pairing. So fast a quench leaves more disorder than a real glass has, and the composition may really crystallise or unmix. VASP then calculated the cells in r²SCAN+rVV10 at one k-point, without spin. A cell counts as relaxed if no force is over 0.15 eV/Å. A learned potential proposes how the ions follow a strain or a field, and directions in which it slides are pinned. That can leave one cell's modulus a fifth too high. The moduli are Voigt's averages, an upper bound. Neighbours are counted within 1.32 times the cation's usual distance to its three nearest anions, and their means are over the cations. The mean bond length averages each kind of bond's median. The formation energy is from the elements' crystals and molecules, whose runs had their own cutoff and k-meshes, with no correction. The electrons' responses are plain r²SCAN's. The spectrum is of independent electrons on a finer mesh, with the empty bands raised by HSE06's shift. Tauc's line is fitted where α is 30,000 to 200,000 per cm, and no gap is given where it ends well below the cells' lowest transitions. The index is at 633 nm, from ε∞ in a finite field, with that spectrum's dispersion.", "check_against_measurements": {"summary": "Against measurements on dense films and bulk glasses of oxides and oxynitrides, this method's mean error, and its root-mean-square error in a change, were: density 1% low and 5% (45 cases); Young's modulus 18% low and 21% (29 cases); index 1% high and 3% (34 cases); dielectric constant κ 3% low and 37% (76 cases); Tauc gap 13% low and 23% (31 cases, and 1 with no value). Over amorphous materials of all sorts, they were 1% high and 2% for 50 bond lengths, and 1% high and 13% for 53 coordination numbers. No formation energy or thermal conductivity was compared.", "properties": {"density": {"bar": "met", "least_change_taken_as_resolved": "12%"}, "Young's modulus": {"bar": "missed, with an error in a change of 21% (23% among films), against a bar of 11% and 64% for predicting no change", "least_change_taken_as_resolved": "26%"}, "refractive index": {"bar": "missed, with an error in a change of 4.1% among films, against a bar of 3.5% and 19% for predicting no change", "least_change_taken_as_resolved": "7%"}, "dielectric constant κ": {"bar": "missed, with an error in a change of 37% (45% among films), against a bar of 15% and 90% for predicting no change", "least_change_taken_as_resolved": "57%"}, "Tauc gap": {"bar": "missed, with an error in a change of 23%, against a bar of 9% and 39% for predicting no change", "least_change_taken_as_resolved": "26%"}, "mean bond length": {"bar": "missed, with an error in a change of 2.7% among films, against a bar of 2% and 22% for predicting no change", "least_change_taken_as_resolved": "4%"}, "mean coordination number": {"bar": "missed, with an error in a change of 13% (15% among films), against a bar of 10% and 69% for predicting no change", "least_change_taken_as_resolved": "17%"}}}, "atoms_in_the_cell": {"Hf": 26, "O": 66, "Ti": 4, "Zr": 3}, "density_g_per_cm3": 8.646, "youngs_modulus_gpa": 159.55, "mean_coordination": 6.364, "mean_bond_length_angstrom": 2.089, "formation_energy_ev_per_atom": -3.672, "static_dielectric_constant": 23.445, "refractive_index": 2.167, "tauc_gap_ev": 4.343, "bulk_modulus_gpa": 142.146, "shear_modulus_gpa": 60.761, "electronic_dielectric_constant": 4.54, "hse06_gap_between_levels_at_gamma_ev": 4.426, "failures": [], "structure_from_the_learned_potential": {"cubic_cell_side_angstrom": 10.614, "positions_angstrom": {"Hf": [[5.694, 8.106, 8.351], [0.5, 10.468, 9.497], [10.124, 5.862, 8.853], [1.377, 1.084, 6.215], [7.252, 0.746, 3.529], [8.982, 3.245, 1.068], [2.448, 8.465, 7.789], [1.287, 5.212, 0.865], [9.147, 7.891, 0.63], [1.943, 8.363, 0.994], [3.832, 0.74, 0.964], [6.837, 5.578, 0.483], [2.993, 9.224, 4.393], [9.31, 2.214, 8.543], [5.223, 0.087, 6.647], [1.322, 3.08, 2.947], [4.0, 5.734, 9.742], [10.374, 8.728, 4.22], [5.666, 8.691, 1.481], [8.741, 9.002, 7.672], [5.877, 2.974, 9.062], [4.053, 1.645, 3.987], [6.218, 7.733, 4.534], [9.234, 5.832, 3.544], [7.249, 5.383, 7.091], [3.815, 3.747, 6.455]], "O": [[9.421, 0.207, 8.157], [1.82, 8.849, 9.656], [0.673, 1.87, 8.823], [3.39, 0.399, 5.646], [10.415, 4.004, 4.317], [10.217, 4.712, 1.905], [3.871, 7.015, 8.277], [7.297, 1.477, 9.111], [10.18, 2.055, 6.46], [7.111, 9.181, 9.489], [8.172, 7.459, 4.345], [6.847, 9.512, 7.032], [1.454, 10.232, 7.603], [8.044, 2.442, 4.614], [10.471, 4.902, 7.008], [3.071, 2.129, 2.274], [2.524, 2.438, 7.289], [0.376, 6.85, 0.098], [1.54, 3.246, 0.728], [5.84, 0.049, 0.723], [5.858, 2.237, 2.956], [7.254, 3.582, 0.039], [6.506, 9.44, 3.227], [2.929, 6.536, 0.9], [5.841, 0.947, 4.976], [5.77, 5.797, 3.9], [10.395, 1.996, 2.285], [9.783, 8.725, 9.43], [4.787, 8.925, 5.369], [5.184, 1.907, 7.475], [7.75, 4.592, 2.402], [9.212, 10.359, 3.482], [0.345, 9.775, 1.02], [4.057, 4.057, 8.526], [2.274, 0.788, 10.363], [6.168, 7.031, 6.627], [4.324, 3.711, 4.341], [5.457, 7.253, 10.326], [4.426, 2.257, 10.268], [2.047, 4.947, 9.585], [0.108, 6.648, 4.715], [8.178, 3.571, 7.516], [3.877, 10.505, 2.979], [1.727, 8.371, 3.024], [0.967, 6.987, 7.882], [8.609, 6.797, 7.805], [2.095, 2.349, 4.656], [9.779, 8.938, 6.06], [8.341, 9.702, 1.079], [3.728, 9.239, 0.816], [2.192, 7.936, 5.831], [9.461, 1.182, 10.511], [8.564, 6.198, 10.279], [5.825, 4.206, 6.254], [6.177, 5.191, 9.008], [8.002, 1.478, 1.784], [8.117, 4.98, 5.204], [2.617, 5.211, 6.019], [1.148, 10.25, 4.696], [4.53, 7.682, 2.944], [4.912, 4.98, 1.075], [7.21, 7.309, 1.542], [9.874, 7.5, 2.451], [2.161, 4.952, 2.782], [4.313, 9.51, 8.114], [9.832, 3.939, 9.808]], "Ti": [[1.081, 6.131, 6.197], [9.693, 0.356, 1.787], [7.454, 0.15, 10.411], [9.333, 3.446, 5.63]], "Zr": [[2.384, 2.753, 9.456], [6.47, 3.836, 4.168], [4.056, 5.671, 2.739]]}}, "structure_relaxed_by_dft": {"cubic_cell_side_angstrom": 10.577, "positions_angstrom": {"Hf": [[5.668, 8.066, 8.322], [0.5, 10.434, 9.465], [10.105, 5.844, 8.827], [1.373, 1.082, 6.178], [7.231, 0.738, 3.515], [8.954, 3.226, 1.063], [2.436, 8.443, 7.754], [1.27, 5.184, 0.862], [9.104, 7.867, 0.63], [1.924, 8.32, 0.982], [3.824, 0.739, 0.95], [6.807, 5.565, 0.477], [3.001, 9.185, 4.355], [9.272, 2.209, 8.509], [5.201, 0.086, 6.626], [1.315, 3.071, 2.946], [3.967, 5.72, 9.713], [10.359, 8.69, 4.207], [5.627, 8.671, 1.487], [8.712, 8.957, 7.646], [5.849, 2.977, 9.03], [4.042, 1.636, 3.967], [6.204, 7.704, 4.524], [9.201, 5.807, 3.533], [7.22, 5.366, 7.058], [3.803, 3.71, 6.427]], "O": [[9.362, 0.203, 8.143], [1.815, 8.813, 9.617], [0.658, 1.867, 8.795], [3.384, 0.395, 5.616], [10.389, 3.983, 4.311], [10.183, 4.685, 1.916], [3.851, 6.986, 8.238], [7.254, 1.471, 9.079], [10.14, 2.04, 6.45], [7.1, 9.126, 9.459], [8.158, 7.438, 4.352], [6.821, 9.457, 7.004], [1.436, 10.203, 7.57], [8.035, 2.42, 4.589], [10.445, 4.883, 6.989], [3.036, 2.095, 2.267], [2.516, 2.409, 7.276], [0.369, 6.832, 0.109], [1.534, 3.229, 0.737], [5.822, 0.046, 0.718], [5.828, 2.21, 2.926], [7.236, 3.574, 0.016], [6.492, 9.404, 3.224], [2.918, 6.504, 0.892], [5.841, 0.973, 4.974], [5.772, 5.783, 3.883], [10.351, 1.998, 2.286], [9.753, 8.686, 9.399], [4.775, 8.903, 5.355], [5.154, 1.914, 7.445], [7.723, 4.566, 2.391], [9.181, 10.315, 3.475], [0.342, 9.741, 1.022], [4.029, 4.045, 8.493], [2.258, 0.781, 10.323], [6.122, 6.993, 6.592], [4.31, 3.72, 4.286], [5.424, 7.233, 10.302], [4.404, 2.252, 10.233], [2.004, 4.938, 9.528], [0.11, 6.615, 4.694], [8.151, 3.569, 7.489], [3.903, 10.457, 2.959], [1.715, 8.322, 3.012], [0.963, 6.972, 7.848], [8.572, 6.775, 7.772], [2.12, 2.376, 4.668], [9.789, 8.905, 6.056], [8.315, 9.682, 1.077], [3.706, 9.207, 0.806], [2.173, 7.919, 5.795], [9.428, 1.194, 10.481], [8.532, 6.176, 10.236], [5.807, 4.17, 6.224], [6.142, 5.195, 8.968], [7.97, 1.475, 1.774], [8.093, 4.961, 5.184], [2.619, 5.192, 6.002], [1.159, 10.239, 4.642], [4.501, 7.664, 2.953], [4.89, 4.959, 1.068], [7.179, 7.288, 1.548], [9.83, 7.47, 2.446], [2.142, 4.936, 2.779], [4.295, 9.48, 8.09], [9.815, 3.935, 9.783]], "Ti": [[1.082, 6.108, 6.173], [9.665, 0.355, 1.789], [7.433, 0.148, 10.364], [9.295, 3.425, 5.611]], "Zr": [[2.369, 2.746, 9.414], [6.45, 3.819, 4.143], [4.038, 5.641, 2.745]]}}, "run_times": ["melt and quench on the learned potential PET-MAD-S 1.6 (with VASP's single points, to correct its pressure), 6 runs (99 to 102 atoms): 3,464 to 5,267 s each on 4 vCPUs (AMD EPYC, Intel Xeon).", "r²SCAN+rVV10 relaxation in VASP, 6 runs (99 to 102 atoms): 339 to 4,002 s each on 16 vCPUs (AMD EPYC, Intel Xeon).", "r²SCAN response to a field in VASP, 4 runs (99 atoms): 981 to 1,958 s each on 16 vCPUs (AMD EPYC, Intel Xeon).", "r²SCAN+rVV10 force constants in VASP, 4 runs (99 atoms): 556 to 993 s each on 16 vCPUs (AMD EPYC, Intel Xeon).", "r²SCAN+rVV10 elastic constants in VASP, 5 runs (99 to 102 atoms): 980 to 2,134 s each on 16 vCPUs (AMD EPYC, Intel Xeon).", "HSE06 levels in VASP, 4 runs (99 atoms): 174 to 336 s each on 16 vCPUs (AMD EPYC).", "r²SCAN optical spectrum in VASP, 4 runs (99 atoms): 837 to 1,079 s each on 16 vCPUs (AMD EPYC).", "r²SCAN+rVV10 elastic constants in VASP, with no result: 1,467 s on 16 vCPUs (AMD EPYC)."]}